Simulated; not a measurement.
{"fragment": "MoO2I2", "formula": "MoO2I2", "face": "tetragonal MoSi₂(110)", "about": "Part of a network of reactions for the thermal atomic layer deposition of MoSi2 on itself. The slab was cut from the crystal at rev-vdW-DF2's lattice (a = 3.215, c = 7.867 Å), and is 6.8 Å thick, with its lowest 50% of atoms held and Mo and Si outermost. In rev-vdW-DF2 its surface energy is 8% above that of the lowest face that was tried, (112), at chemical potentials midway between those of the film's equilibria with its two neighbouring solids. In rev-vdW-DF2's tests of this slab with Cl, CO and an adatom, a finer k-mesh than the energies' moved an energy of adsorption by up to 0.005 eV (0.2%), a wider cell (where the site was the same) by 0.007 eV (0.3%), and more held layers by 0.04 eV (2.1%), where the percentages are of those energies' mean size. The film is taken to be this form of the crystal, though it may grow in another, or be amorphous.", "method": "Plane-wave PAW DFT. rev-vdW-DF2 made the structures and vibrations, from starts that learned potentials proposed, and r²SCAN+rVV10, optB88-vdW and RPBE are single points on those structures. optB88-vdW is close kin to rev-vdW-DF2, so their agreement shows little, and RPBE has no dispersion, so it binds large fragments too weakly. A star marks what is adsorbed. Each fragment is alone in its cell on a clean face, where a film that grows is crowded and rough. Energies are electronic, with no zero-point energy unless they say so. The slab is Mo28Si56, with its lowest 42 atoms held, in a cell of 1.25 nm² by 22.5 Å, with a dipole correction. Its k-mesh is 2×2 shifted for structures and 3×3 for energies, which are extrapolated from a Gaussian smearing of 0.2 eV. Each energy had a search for lower electronic states. rev-vdW-DF2's also tested for a magnet, and the other methods have spin only where it found one. Free molecules and solids were relaxed in rev-vdW-DF2 too, in cells and meshes of their own, and each method has one cutoff for them and the slab. Atoms count as bonded within 1.22 times the sum of their covalent radii plus 0.1 Å, and hollows of different stacking aren't told apart. Wavenumbers are with the slab held still, so by the reduced mass the stretch of a bond to one of its atoms is too low, by up to about half where that atom is much the lighter.", "search": "The learned potential PET-MAD relaxed 112 starts, which were made by bringing the free molecule down onto the face, and as that could put its centre on the slab, 72 more that were docked. It then tried 96 changes to the lowest. Another learned potential relaxed 144 more starts. DFT relaxed 5 of the proposed structures.", "known_errors": ["Against 9 binding energies of H, O and small molecules on Ru, Rh and Ir, derived from measurements, the mean absolute error was 0.33 eV (29% of the mean size) in rev-vdW-DF2, 0.49 (43%) in r²SCAN+rVV10, 0.33 (29%) in optB88-vdW and 0.29 (25%) in RPBE. In rev-vdW-DF2, all of them were too strong. RPBE's error is mostly that of NH₃ and two alkanes, which it binds too weakly or not at all. In rev-vdW-DF2, 7 differences between them of over 0.2 eV (0.61 on average) were 25% off, and 100% had the right sign. So rev-vdW-DF2 missed our pass mark (0.2 eV and 25%, with differences under 50% off and 85% right in sign). Trends between faces are barely tested. No measured case had a halogen, a precursor or a large ligand, or was on Mo or a compound.", "In all 26 whole reactions that were checked against tabulated enthalpies (of metal halides, carbonyls and RuO₄), all four methods put the way from the gaseous precursor to the film too far uphill, by a mean 1.6 to 1.9 eV a molecule (47% to 57% of the mean size). Their spread doesn't show this error, and how it's shared among the steps is unknown.", "A random 75 early fragments were searched again, about three times as hard and from another seed. In rev-vdW-DF2 that found a state over 0.1 eV lower (3% of a mean formation energy) in 6 of them, by at most 0.8 eV. The larger ones among them had had about 50 to 65 starts on PET-MAD, where later ones have 112."], "first_starts_that_became_something_else_on_PET-MAD": {"MoO2I* + I*": 47}, "adsorption_energy_eV": {"reaction": "MoO2I2(g) → MoO2I2*", "rev-vdW-DF2": -4.47, "r²SCAN+rVV10": -4.61, "optB88-vdW": -4.42, "RPBE": -2.47, "range": "2.14 eV, 54% of their mean size (0.19 eV without RPBE)", "signs": "agree"}, "formation_energy_eV": {"reaction": "Mo(solid) + 2 HI(g) + 2 H2O(g) → MoO2I2* + 3 H2(g)", "rev-vdW-DF2": -5.05, "r²SCAN+rVV10": -5.02, "optB88-vdW": -5.33, "RPBE": -3.3, "range": "2.03 eV, 43% of their mean size (0.31 eV without RPBE)", "signs": "agree"}, "desorption": {"about": "Whole, by detailed balance with an ideal gas, assuming that every collision sticks with no barrier, on 15 sites a nm². It may react sooner. The adsorbate's atoms vibrate harmonically on a rigid slab, with imaginary modes and those under 50 cm⁻¹ raised to that, which understates the entropy of what is loosely bound.", "°C": [200, 300, 400], "rev-vdW-DF2_zero_point_change_on_adsorbing_eV": -0.01, "free_energy_of_adsorption_at_10_Pa_eV": {"rev-vdW-DF2": [-3.04, -2.75, -2.47], "r²SCAN+rVV10": [-3.18, -2.89, -2.61], "optB88-vdW": [-2.99, -2.7, -2.41], "RPBE": [-1.04, -0.75, -0.47]}, "log10_rate_constant_per_s": {"rev-vdW-DF2": [-28.8, -20.6, -14.9], "r²SCAN+rVV10": [-30.3, -21.8, -16.0], "optB88-vdW": [-28.2, -20.1, -14.5], "RPBE": [-7.5, -3.0, 0.0], "range": [22.8, 18.8, 16.0], "range_without_RPBE": [2.1, 1.7, 1.5]}}, "in_rev-vdW-DF2": {"bonded": "Mo to 2 Mo and 2 Si; I to 1 Mo and 1 Si (×2); O to 1 Mo (×2)", "bonds_to_the_slab_Å": {"Mo1–Si(s)": [2.49, 2.49], "Mo1–Mo(s)": [2.91, 2.92], "I2–Mo(s)": [2.96], "I2–Si(s)": [3.13], "I3–Mo(s)": [2.96], "I3–Si(s)": [3.13], "O4–Mo(s)": [2.01], "O5–Mo(s)": [2.01]}, "own_bonds_Å": {"Mo1–I2": 2.87, "Mo1–I3": 2.88, "Mo1–O4": 1.9, "Mo1–O5": 1.91}, "bader_charge_e": -1.4, "bader_charges_e": {"Mo1": 1.2, "I2": -0.32, "I3": -0.32, "O4": -0.98, "O5": -0.98}, "work_function_eV": {"clean": 4.45, "with_it": 4.81}, "d_band_centre_of_the_bonded_atoms_when_clean_eV": -0.11, "largest_move_of_a_slab_atom_Å": 0.21, "wavenumbers_cm-1": "47 51 65 85 89 101 120 160 175 217 231 315 379 589 595", "poses_and_their_eV_above_it_on_the_structures_mesh": [["Mo to 2 Mo and 2 Si; I to 1 Mo and 1 Si (×2); O to 1 Mo (×2)", 0.0], ["Mo to 2 Mo and 2 Si; I to 1 Mo and 1 Si (×2); O to 1 Mo (×2)", 0.14], ["Mo to 2 Mo and 2 Si; I to 1 Mo (×2); O to 1 Mo; O to 1 Mo and 1 Si", 0.2], ["Mo to 2 Mo and 2 Si; I to 1 Mo; I to 1 Mo and 1 Si; O to 1 Mo and 1 Si; O to 1 Mo", 0.24], ["Mo to 2 Mo and 2 Si; I to 1 Mo (×2); O to 1 Mo and 1 Si", 0.37]], "structure_Å": "Mo1 0.00 0.00 1.95; I2 2.73 -0.54 2.65; I3 -2.74 0.55 2.65; O4 0.35 1.87 2.08; O5 -0.39 -1.86 2.08; Si(s) 1.33 -0.26 -0.13; Si(s) -1.34 0.26 -0.13; Mo(s) -0.43 -2.21 0.10; Mo(s) 0.42 2.21 0.10; Mo(s) 3.82 -0.74 -0.10; Mo(s) -3.83 0.74 -0.09"}, "run_times": ["a search for a fragment's poses with the learned potential PET-MAD (89 atoms): 1,775 s on 16 vCPUs (Intel Xeon).", "relaxations with a learned potential, and not DFT (89 atoms): 35 s on one shared H100.", "rev-vdW-DF2 relaxation of a slab, 6 runs (84 to 89 atoms): 23 to 480 s each on 16 vCPUs (AMD EPYC, Intel Xeon).", "rev-vdW-DF2 single point on a slab, with a search for lower electronic states, 3 runs (84 to 89 atoms): 35 to 324 s each on 16 vCPUs (AMD EPYC, Intel Xeon).", "r²SCAN+rVV10 single point on a slab, with a search for lower electronic states, 2 runs (84 to 89 atoms): 251 to 448 s each on 16 vCPUs (Intel Xeon).", "optB88-vdW single point on a slab, with a search for lower electronic states, 2 runs (84 to 89 atoms): 63 to 69 s each on 16 vCPUs (Intel Xeon).", "RPBE single point on a slab, with a search for lower electronic states, 2 runs (84 to 89 atoms): 32 to 101 s each on 16 vCPUs (AMD EPYC, Intel Xeon).", "rev-vdW-DF2 force constants of an adsorbate by finite differences in the DFT code (89 atoms): 454 s on 16 vCPUs (AMD EPYC)."]}